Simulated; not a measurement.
{"formula": "Cu2OCl2", "space_group": "Fddd", "property": "electronic permittivity and Born charges", "method": {"name": "HSE06 perturbation theory, with the ions held, on the structure from r²SCAN, in its magnetic order and averaged over that order's domains", "program": "dft", "known_error": "In our tests of HSE06 on 15 magnetic insulators, beside four in which it gave no value or didn't finish, the electronic permittivity was typically 6% from the measured one, and no crystal's mean error was much over 10%, except in two compounds of Eu, whose values were 20 and 51% too high."}, "notes": ["The indices and the reflectance, at normal incidence, hold well below the gap and above the vibrations, and the polarisability is by Clausius and Mossotti's relation. A single permittivity is a mean over directions, and the single index and the reflectance follow from the mean electronic permittivity. The principal indices are listed lowest first, and the birefringence is their spread.", "Tensors have x along a and y in the plane of a and b, and a Born tensor is that of the atom at its site's listed position, with a row for each direction of the field.", "The structure's stability wasn't tested in HSE06.", "The remaining notes are on the crystal's structure and ground state.", "r²SCAN can choose the wrong magnetic order, or give one to a crystal that really has none."], "caution": "Some of these results are doubtful; see the notes after them.", "values": {"electronic_permittivity": 3.91, "refractive_index": 1.98, "principal_refractive_indices": [1.921, 2.005, 2.007], "birefringence": 0.086, "reflectance_below_the_gap": 0.108, "electronic_polarisability_Å3_per_formula_unit": 10.4, "electronic_permittivity_tensor": [[3.69, 0, 0], [0, 4.02, 0], [0, 0, 4.03]], "born_charges_e": [{"site": "Cu", "mean": 1.83, "tensor": [[1.7, 0.78, 0.02], [0.81, 1.92, -0.04], [0.41, 0.24, 1.87]]}, {"site": "O", "mean": -1.77, "tensor": [[-1.47, 0, 0], [0, -2.02, 0], [0, 0, -1.81]]}, {"site": "Cl", "mean": -0.95, "tensor": [[-0.97, 0.47, 0], [0.5, -0.91, 0], [0, 0, -0.97]]}]}, "structure": {"origin_choice": 2, "cell": {"a": 7.67, "b": 9.472, "c": 9.712}, "sites": [["Cu", "16c", 0, 0, 0], ["O", "8a", 0.125, 0.125, 0.125], ["Cl", "16g", 0.125, 0.125, 0.4223]], "relaxed_in": "r²SCAN", "starting_structure": "a measured one from the Crystallography Open Database"}, "ground_state": {"method": "r²SCAN", "program": "dft", "energy_above_hull_meV_per_atom": 5, "magnetic_order": "antiferromagnetic"}, "notes_on_the_results": {"notes": ["Where the gap without exact exchange is narrow or closed, as it is here, HSE06's electronic permittivity can be far off.", "The remaining notes are on the crystal's structure and ground state.", "Without a U, the gap in r²SCAN of a compound with moments on an open d shell can be several times too narrow."]}, "run_times": {"this_property": ["HSE06 single point (20 atoms, 32 k-points, spin-polarised): 73 s on 16 vCPUs (AMD EPYC).", "HSE06 DFPT permittivity and Born charges with their ground state (20 atoms, 32 k-points, further k-points of its own for the field's response, spin-polarised): 6.2 min on 32 vCPUs (AMD EPYC).", "Together these used 3.6 vCPU-hours."]}}